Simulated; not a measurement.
{"formula": "LiV3Cl8", "space_group": "R-3m", "property": "one free layer's structure and bands, and the energy to peel it off the crystal", "method": {"name": "r²SCAN+U+rVV10 (U = 1 eV on V)", "program": "dft", "known_error": "Layers with moments or a Hubbard U are all but untested against measurement, and in our tests of r²SCAN+rVV10 on others its exfoliation energies lay within the wide scatter of measurements for three crystals and 35% under the one measurement for a fourth, and of gapless layers only graphene has been compared, whose work function it put 0.3 eV too low."}, "notes": ["The layer's gap and levels depend on the Hubbard U, and on the program: in our tests on three such layers, two programs' gaps differed by 0.03 to 0.5 eV.", "The layer's values leave out spin–orbit coupling.", "The free layer keeps the order of spins that it has within the crystal, and no other was tried.", "The shortest contact between the crystal's layers is Cl–Cl.", "The layer was relaxed with about 14 Å of vacuum between its images, keeping its symmetry, and wasn't tested for distortions or unstable vibrations. Its cell is converged to about 0.3% by its stress, with any steps made between relaxations in fixed cells.", "The space group and the ground state are the bulk crystal's, as are the sizes of the errors in the later notes, though their warnings about the method hold for the layer too.", "The remaining notes are on the crystal's structure and ground state.", "r²SCAN+U+rVV10 can choose the wrong magnetic order, or give one to a crystal that really has none."], "caution": "The crystal's structure or ground state is in some doubt; see the notes after the results.", "values": {"exfoliation_energy_meV_per_Å2": 12.8, "exfoliation_energy_meV_per_atom": 48, "layer_band_gap_eV": 0.0, "layer_gap_of_one_spin_eV": 5.34, "layer_work_function_eV": 6.03, "layer_magnetic_order": "ferromagnetic", "layer_net_moment_μB_per_formula_unit": 8.0, "layer_thickness_between_outermost_nuclei_Å": 2.78, "layer_strain_when_freed_percent": 0.0, "layer_spacing_in_the_crystal_Å": 5.75, "shortest_contact_between_layers_Å": 3.68}, "structure": {"free_layer": {"layer_group_in_its_standard_setting": "p-3m1", "cell": {"a": 7.179, "b": 7.179, "gamma": 120.0}, "columns": ["element", "x", "y", "height_Å", "moment_within_its_sphere_μB"], "atoms": [["Li", 0.0, 0.0, 0.0, 0.0], ["V", 0.0, 0.5, 0.0, 2.27], ["V", 0.5, 0.0, 0.0, 2.27], ["V", 0.5, 0.5, 0.0, 2.27], ["Cl", 0.3333, 0.6667, -1.39, 0.0], ["Cl", 0.3442, 0.1721, -1.335, -0.01], ["Cl", 0.8279, 0.1721, -1.335, -0.01], ["Cl", 0.8279, 0.6558, -1.335, -0.01], ["Cl", 0.1721, 0.3442, 1.335, -0.01], ["Cl", 0.1721, 0.8279, 1.335, -0.01], ["Cl", 0.6558, 0.8279, 1.335, -0.01], ["Cl", 0.6667, 0.3333, 1.39, 0.0]], "relaxed_in": "r²SCAN+U+rVV10 (U = 1 eV on V)"}, "bulk_crystal": {"cell": {"a": 7.179, "c": 17.241}, "sites": [["Li", "3a", 0, 0, 0], ["V", "9e", 0.5, 0, 0], ["Cl", "6c", 0, 0, 0.2529], ["Cl", "18h", 0.1613, 0.8387, 0.5894]], "relaxed_in": "r²SCAN+U+rVV10 (U = 1 eV on V)", "starting_structure": "a guess, made by putting other elements into another crystal's structure, and relaxing or resizing it with learned potentials"}}, "ground_state": {"method": "r²SCAN+U+rVV10", "program": "dft", "energy_above_hull_meV_per_atom": 0, "magnetic_order": "ferromagnetic", "kind_of_order_is_decided_in_this_method": false}, "notes_on_the_results": {"notes": ["The layer's bands touch or nearly do, so in this method any gap is under 0.05 eV.", "Those are one spin's bands, and the other spin has a gap.", "Its electrons with a Hubbard U keep the orbitals that they fill in the crystal.", "The remaining notes are on the crystal's structure and ground state.", "The crystal's relaxation began in space group C2/m with 12 atoms in the primitive cell, and ended within 0.03 Å of the higher symmetry of space group R-3m.", "The magnetic order is undecided, since the lowest states are too close to rank with confidence.", "The ground state's Fermi level lies about 0.2 eV below a gap of about 2.4 eV, with 1 hole between them for every 12 atoms.", "The crystal comes out as a metal with its U, which suits insulators: a U favours moments, and an order of charges or orbitals that would open a gap can be missed."]}, "run_times": {"this_property": ["r²SCAN+U+rVV10 single point, 8 runs (12 atoms, spin-polarised): from 22 s to 62 s (both of those: 768 k-points) on 16 vCPUs (AMD EPYC), summing to 5.7 min.", "r²SCAN+U+rVV10 relaxation in a fixed cell (12 atoms, 64 k-points, spin-polarised, cell with vacuum, 3 steps): 41 s on 16 vCPUs (AMD EPYC).", "r²SCAN+U+rVV10 single point with band energies, 2 runs (12 atoms, 64 k-points, spin-polarised, cell with vacuum): 69 s (bands at 55 k-points) and 93 s (bands at 61 k-points) on 16 vCPUs (AMD EPYC).", "Together these used 2.4 vCPU-hours."]}}